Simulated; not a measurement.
{"formula": "La6CoPd2", "space_group": "P2_1/c", "property": "orbital make-up of the electronic states", "method": {"name": "r²SCAN, with Löwdin's projections of the states", "program": "our DFT code", "known_error": "In our tests on 61 crystals, our DFT code and VASP agreed within 0.05 eV on a centre and 1 point on a share nine times in ten, but another choice of orbitals often changes a share by 10 to 60% of itself, and typically moves a centre by 0.1 eV, or by 0.3 for an early metal's d and 0.7 for a metal's p."}, "notes": ["Our DFT code projects the states on free atoms' orbitals, made orthogonal by Löwdin's method, and our own script averages over energy, so counts and shares are approximate.", "A shell's centre is the mean energy of the middle 80% of its filled states, over all its element's atoms, and its marks are the means around their 10% and 90% points. Its count includes its share of the bonds, so a formally empty shell has one too.", "Energies are from the Fermi level, and states are counted down to −12 eV, or −17 for La 5d. A shell may have gaps between its marks, so its centre is a mean and needn't be a level. Weight in a distant band can pull a mark far out, and the centre too.", "Densities of states are of both spins, and are converged to about 5%, except beside narrow peaks and in dips. Those at the Fermi level are averaged over about 0.1 eV, so beside a steep edge they take in its tail.", "The rest of the states lies in shells that aren't named, such as most elements' outer s, or in no orbital, as between the atoms. Most metals' empty p shells aren't projected on, so their neighbours' counts and shares take in part of that weight.", "The d shell of La is wide enough to take in part of the neighbours' states, so its weight in the filled states and at the Fermi level can be too high.", "The f shell of La is empty in the free atom, so its count is mixed in from other states, and its weight in the filled states and at the Fermi level depends much on the projection.", "The remaining notes are on the crystal's structure and ground state.", "r²SCAN puts the magnetic metals Cr, Fe and Co too low in energy beside many of their compounds, so one that has been made can seem unstable, most of all where that element is among its competing phases."], "caution": "The crystal's structure or ground state is in some doubt; see the notes after the results.", "values": {"filled_shells": {"La 5d": {"electrons_per_atom": 2.2, "centre_eV": -1.51, "lower_mark_eV": -3.4, "upper_mark_eV": -0.2}, "La 4f": {"electrons_per_atom": 0.1, "centre_eV": -1.57, "lower_mark_eV": -3.5, "upper_mark_eV": -0.1}, "Co 3d": {"electrons_per_atom": 7.9, "centre_eV": -1.9, "lower_mark_eV": -2.2, "upper_mark_eV": -1.4}, "Pd 4d": {"electrons_per_atom": 9.2, "centre_eV": -3.49, "lower_mark_eV": -3.7, "upper_mark_eV": -3.1}}, "states_at_the_fermi_level_per_eV_per_atom": 1.03, "mean_states_per_eV_per_atom_in_ranges_from_the_fermi_level": {"−1.5 to 0 eV": 0.78, "−0.3 to 0 eV": 0.99, "0 to 0.3 eV": 1.08, "0 to 1.5 eV": 1.43}, "shares_at_the_fermi_level_percent": {"La 5d": 72, "La 4f": 7, "Co 3d": 4, "Pd 4d": 2, "the rest": 14}, "states_at_the_fermi_level_per_eV_per_atom_of_its_element": {"La 5d": 1.12, "La 4f": 0.11, "Co 3d": 0.4, "Pd 4d": 0.099}}, "structure": {"cell": {"a": 6.89, "b": 7.539, "c": 12.288, "beta": 120.7}, "sites": [["La", "4e", 0.1029, 0.0414, 0.2501], ["La", "4e", 0.2439, 0.68, 0.0707], ["La", "4e", 0.3694, 0.1757, 0.0613], ["Co", "2a", 0, 0, 0], ["Pd", "4e", 0.3234, 0.1117, 0.7703]], "relaxed_in": "r²SCAN", "starting_structure": "a calculated one from the Alexandria database"}, "ground_state": {"method": "r²SCAN", "program": "our DFT code", "energy_above_hull_meV_per_atom": 38, "magnetic_order": "ferromagnetic", "kind_of_order_is_decided_in_this_method": false}, "notes_on_the_results": {"notes": ["Within 1.5 eV of the Fermi level the density of states, per eV and atom and averaged over about 0.1 eV, is highest (1.78) at the upper end of that range. Within 1.5 eV of the Fermi level it is lowest (0.50) at the lower end of that range.", "The remaining notes are on the crystal's structure and ground state.", "The magnetic order is undecided, since a rougher run with opposed spins, which are slight within the atomic spheres, ended near or below parallel spins and wasn't followed up. DFT often gives a metal weak moments that the real one lacks, so this one's may not be real."]}, "run_times": {"this_property": ["Our DFT code, r²SCAN single point with density of states (18 atoms, 100 k-points, 630-point k-mesh for the density of states, spin-polarised): 5.2 min on 16 vCPUs (AMD EPYC)."]}}